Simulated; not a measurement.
{"formula": "Ca4RuIn", "space_group": "C2/c", "property": "optical response and colour of a metal", "method": {"name": "r²SCAN", "program": "dft", "known_error": "In our tests on 21 metals, its reflectance near 633 nm missed the measured one by 4 percentage points in the median, but by 19 to 28 in copper, TiN and AuAl₂, and in an earlier test by 38 in VN."}, "notes": ["The spectrum is that of independent particles, without local fields or spin–orbit coupling. The free electrons' damping isn't calculated, but taken as 0.1 eV. The transitions between bands are smeared by 0.1 eV, and their lifetimes, which would smooth peaks and dips, are left out.", "A reflectance is a flat surface's at normal incidence, and the colour is that of its mirror reflection in daylight. They and ε are means over polarisations. The film is free-standing and has that mean ε, and the sunlight is AM1.5G. The sphere is far smaller than the wavelength, and a value for a range is a mean over photon energy. The dip is the lowest clear local minimum from 390 to 750 nm, and its place is only rough.", "The lowest plasmon is taken as the first energy at which ε₁ rises through zero with an ε₂ under 2, or under 5 if that zero is sharp. The strongest peak of energy loss can lie far higher. Over 8 eV ε₁ often grazes zero, so the plasmon can be many eV wide, and another zero could have counted. Its energy hasn't been tested against measurement."], "values": {"unscreened_plasma_energy_of_free_electrons_eV": 2.44, "least_unscreened_plasma_energy_over_polarisations_eV": 1.45, "polarisation_of_plasmon_and_onset": "in the direction in which the crystal conducts best", "lowest_plasmon_eV": 9.55, "interband_onset_eV": null, "reflectance_percent": {"450 nm": 51, "550 nm": 52, "633 nm": 56, "650 nm": 56}, "permittivity_at_633_nm": {"ε1": -4.6, "ε2": 14}, "dip_in_reflectance": {"wavelength_nm": 400, "reflectance_percent": 46}, "interband_ε2": {"0.5 eV": 41, "0.75 eV": 36, "1 eV": 36, "1.25 eV": 30, "1.5 eV": 22, "2 eV": 14, "3 eV": 7.2, "5 eV": 3.3}, "plasmonic_quality_−ε1/ε2_at_633_nm": 0.32, "colour_CIELAB": {"L*": 78, "a*": 3, "b*": 2, "C*": 3}, "sunlight_absorbed_by_an_opaque_piece_percent": 42, "daylight_through_a_10_nm_film_percent": 35, "width_of_hyperbolic_range_eV": 0.0, "absorption_of_a_small_sphere_in_water_um2_per_um3": {"400 to 700 nm": 26, "700 to 1350 nm": 5.9}, "mean_interband_ε2_from_800_to_2500_nm": 33}, "structure": {"cell": {"a": 9.239, "b": 14.248, "c": 5.537, "beta": 107.73}, "sites": [["Ca", "8f", 0.118, 0.1705, 0.0645], ["Ca", "8f", 0.2024, 0.4286, 0.3523], ["Ru", "4e", 0, 0.001, 0.25], ["In", "4e", 0, 0.6355, 0.25]], "relaxed_in": "r²SCAN", "starting_structure": "a calculated one from the Alexandria database"}, "ground_state": {"method": "r²SCAN", "program": "dft", "energy_above_hull_meV_per_atom": 78, "magnetic_order": "none"}, "notes_on_the_results": {"notes": ["The free electrons' plasma energy is 2.44 eV (3.6 along c, 1.6 along b and 1.4 perpendicular to the bc plane). The plasmon is given for light polarised in the direction in which the crystal conducts best. With the transitions between bands, the lowest plasmon lies at 9.55 eV, where that polarisation's ε₁ rises through zero and ε₂, with the free electrons' part, is 0.62.", "Up to 8 eV, the mean ε₂ of the transitions between bands has a local peak of 4.2 at 5.7 eV. For light polarised in the direction in which the crystal conducts best, the ε₂ of the transitions between bands is already over 1 at 0.3 eV, the lowest energy that is looked at, so no onset is given. A clear window, in which it stays under 1 just above the plasmon, is looked for only where the plasmon lies under 5 eV.", "At 633 nm, depending on the polarisation, the reflectance runs from 54 to 57%, a contrast of 3 points.", "Between 0.5 and 5 eV, a small sphere of it in water absorbs with its most prominent peak at 4.84 eV, where its cross-section for each volume is 106 μm² per μm³ and ε is −1.6 + 2.9i for the polarisation that absorbs most. The sphere's plasmon needs ε₁ near −3.5 and a small ε₂.", "From 0.3 eV, the lowest energy that is looked at, to 1.23 eV, ε₁ is negative for one polarisation and positive for another, and that is the widest of several such stretches. But to count as hyperbolic it has to be larger in size than ε₂ in both, and no such range is 0.05 eV wide. Within that stretch it comes nearest at 0.38 eV, where ε is −49 + 85i along c and 16 + 29i perpendicular to the bc plane."]}, "run_times": {"this_property": ["r²SCAN single point with independent-particle optics (12 atoms, 200 k-points, 214 bands, k·p interpolation between the k-points): 79 s on 16 vCPUs (AMD EPYC)."]}}